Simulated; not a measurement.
{"formula": "TiVWMo3", "space_group": "P2_1/m", "property": "orbital make-up of the electronic states", "method": {"name": "r²SCAN, with Löwdin's projections of the states", "program": "our DFT code", "known_error": "In our tests on 61 crystals, our DFT code and VASP agreed within 0.05 eV on a centre and 1 point on a share nine times in ten, but another choice of orbitals often changes a share by 10 to 60% of itself, and typically moves a centre by 0.1 eV, or by 0.3 for an early metal's d and 0.7 for a metal's p."}, "notes": ["Our DFT code projects the states on free atoms' orbitals, made orthogonal by Löwdin's method, and our own script averages over energy, so counts and shares are approximate.", "A shell's centre is the mean energy of the middle 80% of its filled states, over all its element's atoms, and its marks are the means around their 10% and 90% points. Its count includes its share of the bonds, so a formally empty shell has one too.", "Energies are from the Fermi level, and states are counted down to −17 eV. A shell may have gaps between its marks, so its centre is a mean and needn't be a level. Weight in a distant band can pull a mark far out, and the centre too.", "Densities of states are of both spins, and are converged to about 5%, except beside narrow peaks and in dips. Those at the Fermi level are averaged over about 0.1 eV, so beside a steep edge they take in its tail.", "The rest of the states lies in shells that aren't named, such as most elements' outer s, or in no orbital, as between the atoms. Most metals' empty p shells aren't projected on, so their neighbours' counts and shares take in part of that weight.", "These states are calculated without spin–orbit coupling, which would split W 5d."], "structure": {"cell": {"a": 6.961, "b": 3.127, "c": 8.878, "beta": 108.6}, "sites": [["Ti", "2e", 0.1661, 0.25, 0.2883], ["V", "2e", 0.4984, 0.25, 0.1258], ["W", "2e", 0.4946, 0.25, 0.6231], ["Mo", "2e", 0.1772, 0.25, 0.7973], ["Mo", "2e", 0.8293, 0.25, 0.962], ["Mo", "2e", 0.8344, 0.25, 0.4546]], "relaxed_in": "r²SCAN", "starting_structure": "a calculated one from the Alexandria database"}, "values": {"filled_shells": {"Ti 3d": {"electrons_per_atom": 2.8, "centre_eV": -1.65, "lower_mark_eV": -3.7, "upper_mark_eV": -0.3}, "V 3d": {"electrons_per_atom": 3.9, "centre_eV": -1.54, "lower_mark_eV": -3.5, "upper_mark_eV": -0.3}, "W 5d": {"electrons_per_atom": 5.0, "centre_eV": -2.35, "lower_mark_eV": -4.2, "upper_mark_eV": -0.6}, "Mo 4d": {"electrons_per_atom": 5.3, "centre_eV": -2.31, "lower_mark_eV": -4.0, "upper_mark_eV": -0.7}}, "states_at_the_fermi_level_per_eV_per_atom": 0.66, "mean_states_per_eV_per_atom_in_ranges_from_the_fermi_level": {"−1.5 to 0 eV": 1.21, "−0.3 to 0 eV": 0.86, "0 to 0.3 eV": 0.57, "0 to 1.5 eV": 0.59}, "shares_at_the_fermi_level_percent": {"Mo 4d": 33, "V 3d": 20, "Ti 3d": 19, "W 5d": 10, "the rest": 18}, "states_at_the_fermi_level_per_eV_per_atom_of_its_element": {"Ti 3d": 0.74, "V 3d": 0.81, "W 5d": 0.41, "Mo 4d": 0.44}}, "ground_state": {"method": "r²SCAN", "program": "our DFT code", "energy_above_hull_meV_per_atom": 32, "magnetic_order": "none"}, "notes_on_the_results": {"notes": ["Within 1.5 eV of the Fermi level the density of states, per eV and atom and averaged over about 0.1 eV, is highest (1.47) at −1.00 eV. Within 1.5 eV of the Fermi level it is lowest (0.47) at +0.55 eV."]}, "run_times": {"this_property": ["Our DFT code, r²SCAN single point with density of states (12 atoms, 330 k-points, 1,680-point k-mesh for the density of states): 59 s on 16 vCPUs (AMD EPYC)."]}}